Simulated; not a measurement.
{"step": "CH2OH* → CHOH* + H*", "face": "HfN(100)", "about": "Part of a network of reactions for the thermal atomic layer deposition of HfN on itself. The slab was cut from the crystal at rev-vdW-DF2's lattice (a = 4.529 Å), and is 6.9 Å thick, with its lowest 50% of atoms held and Hf and N outermost. In rev-vdW-DF2 it had the lowest surface energy of 6 endings with the film's own formula, of 6 low-index faces that aren't polar, each in its smallest cell. In rev-vdW-DF2's tests of this slab with Cl, CO and an adatom, a finer k-mesh than the energies' moved an energy of adsorption by up to 0.02 eV (1.1%), a wider cell (where the site was the same) by 0.01 eV (0.6%), and more held layers by 0.07 eV (3.0%), where the percentages are of those energies' mean size. Its low work function can bring the program's warning of density in the vacuum, but 7.5 Å more vacuum moved the energies of NH₃, NH₂ and Br by at most 0.001 eV (0.1% of their binding). Vibrations are taken on a rigid slab, so by the reduced mass the stretch of a bond to one of its N, other than H's, can be a quarter or more too low.", "method": "Plane-wave PAW DFT in our DFT code. rev-vdW-DF2 made the structures and vibrations, from starts that learned potentials proposed, and r²SCAN+rVV10, optB88-vdW and RPBE are single points on those structures. optB88-vdW is close kin to rev-vdW-DF2, so their agreement shows little, and RPBE has no dispersion, so it binds large fragments too weakly. A star marks what is adsorbed. Each fragment is alone in its cell on a clean face, where a film that grows is crowded and rough. Energies are electronic, with no zero-point energy unless they say so. The slab is Hf40N40, with its lowest 40 atoms held, in a cell of 1.03 nm² by 22.5 Å, with a dipole correction. Its k-mesh is 2×2 shifted for structures and 3×3 for energies, which are extrapolated from a Gaussian smearing of 0.2 eV. Each energy had a search for lower electronic states. rev-vdW-DF2's also tested for a magnet, and the other methods have spin only where it found one. Wavenumbers are with the slab held still, so by the reduced mass the stretch of a bond to one of its atoms is too low, by up to about half where that atom is much the lighter. Reactants and products are each at their lowest found, and apart, from runs that aren't among those timed here. Atoms count as bonded within 1.22 times the sum of their covalent radii plus 0.1 Å, and hollows of different stacking aren't told apart.", "search": "The learned potential PET-MAD began 18 scans and 40 guesses with the bonds half made, and refined the lowest, which it also tried at 24 other places. Another learned potential climbed from 32 copies of the lowest tops. DFT tried 3 of the lowest paths, and a lower one may exist. Moves between sites and conformers are taken to be faster than the step. One calculator jumped between all these structures, which is the likely cause of any warning on its trajectory's energy.", "known_errors": ["Against 15 barriers of small molecules on Ru, Rh, Ir and NiAl, derived from measurements (three are those of functionals that match molecular beams, one of them RPBE), the mean absolute error was 0.41 eV (46% of the mean size) in rev-vdW-DF2, 0.50 (55%) in r²SCAN+rVV10, 0.35 (39%) in optB88-vdW and 0.16 (18%) in RPBE. On average rev-vdW-DF2 put the 7 from the gas 0.56 eV (77%) too low, the 5 splittings on the surface 0.29 eV (31%) too low and the 3 recombinations 0.28 eV (22%) too high. In rev-vdW-DF2, 29 differences between them of over 0.2 eV (0.87 on average) were 58% off, and 86% had the right sign. So rev-vdW-DF2 missed our pass mark (0.2 eV and 25%, with differences under 50% off and 85% right in sign). RPBE met it. Trends between faces are barely tested. No measured case had a halogen, a precursor or a large ligand, or was on Mo or a silicide.", "A random 162 steps were searched again on PET-MAD alone, about three times as hard and from another seed. In rev-vdW-DF2 its top was over 0.1 eV lower (about 14% of a typical barrier) in 24, and that much higher in 11. Only 10 of the lower ones were converged saddles that lead to the products, and those were at most 0.5 eV lower.", "As a test of the program alone, VASP made r²SCAN+rVV10 single points on the same structures for 1099 steps of smaller fragments without spin. Its barriers differed from our DFT code's by a mean 0.004 eV (0.6% of their mean size), and by at most 0.03."], "outcome": "The top is a saddle that was converged on DFT's forces, with a negative curvature along its mode. DFT relaxations from its two sides gave the structures before and after it. Those could stop at 0.05 eV/Å, so either may be a shelf and no true minimum.", "top_above_the_reactants_eV": {"rev-vdW-DF2": 1.6, "r²SCAN+rVV10": 1.67, "optB88-vdW": 1.57, "RPBE": 1.67, "range": "0.10 eV, 6% of their mean size (0.10 eV without RPBE)"}, "reaction_energy_eV": {"rev-vdW-DF2": 1.1, "r²SCAN+rVV10": 0.98, "optB88-vdW": 0.99, "RPBE": 1.05, "range": "0.12 eV, 12% of their mean size (0.12 eV without RPBE)", "signs": "agree"}, "rates": {"about": "By transition-state theory, at kT/h over the highest in free energy of the top and the two sides, with no tunnelling, diffusion or count of equivalent paths. Where two fragments meet, a constant is per site, and is to be multiplied by both coverages. The adsorbate's atoms vibrate harmonically on a rigid slab, with imaginary modes and those under 50 cm⁻¹ raised to that, which understates the entropy of what is loosely bound.", "°C": [200, 300, 400], "forward": {"rev-vdW-DF2_zero_point_change_to_the_top_eV": -0.17, "rev-vdW-DF2_prefactor_over_the_top_at_300_°C_per_s": "5.0e+12", "log10_rate_constant_per_s": {"rev-vdW-DF2": [-2.5, 0.2, 2.1], "r²SCAN+rVV10": [-3.3, -0.5, 1.6], "optB88-vdW": [-2.3, 0.4, 2.2], "RPBE": [-3.3, -0.5, 1.5], "range": [1.0, 0.9, 0.7], "range_without_RPBE": [1.0, 0.9, 0.6]}}, "backward": {"rev-vdW-DF2_zero_point_change_to_the_top_eV": 0.0, "rev-vdW-DF2_prefactor_over_the_top_at_300_°C_per_s": "4.2e+12", "log10_rate_constant_per_s": {"rev-vdW-DF2": [7.3, 8.2, 8.9], "r²SCAN+rVV10": [5.3, 6.6, 7.5], "optB88-vdW": [6.4, 7.5, 8.2], "RPBE": [6.1, 7.2, 8.0], "range": [2.0, 1.6, 1.4], "range_without_RPBE": [2.0, 1.6, 1.4]}}}, "in_rev-vdW-DF2": {"apart": {"CH2OH*": "C to 1 Hf; O to 1 Hf", "CHOH*": "C to 1 Hf; O to 1 Hf", "H*": "H to 1 Hf"}, "along_the_path": {"before": {"eV_against_the_top_on_the_structures_mesh": -1.57, "parting_C1–H2_Å": 1.11, "bonded": "C to 1 Hf; O to 1 Hf"}, "top": {"eV_against_the_top_on_the_structures_mesh": 0.0, "parting_C1–H2_Å": 1.9, "bonded": "C to 1 Hf; H to 1 Hf; O to 1 Hf"}, "after": {"eV_against_the_top_on_the_structures_mesh": -0.43, "parting_C1–H2_Å": 3.45, "bonded": "C to 1 Hf; H to 1 Hf; O to 1 Hf"}}, "at_the_top": {"bonds_to_the_slab_Å": {"C1–Hf(s)": [2.27], "H2–Hf(s)": [2.02], "O4–Hf(s)": [2.53]}, "own_bonds_Å": {"C1–H3": 1.1, "C1–O4": 1.42, "O4–H5": 0.98}, "bader_charge_e": -0.96, "bader_charges_e": {"C1": 0.06, "H2": -0.45, "H3": 0.01, "O4": -1.13, "H5": 0.54}, "work_function_eV": {"clean": 2.87, "with_it": 2.88}, "d_band_centre_of_the_bonded_atoms_when_clean_eV": 1.44, "largest_move_of_a_slab_atom_Å": 0.22, "wavenumbers_cm-1": "809i 119 155 268 322 347 468 624 787 906 1135 1259 1333 2983 3510", "structure_Å": "C1 0.00 0.00 2.07; H2 1.72 0.78 1.95; H3 0.03 0.45 3.07; O4 0.27 -1.39 2.17; H5 0.81 -1.61 2.96; Hf(s) -0.83 0.46 0.01; Hf(s) 2.14 1.40 0.07; Hf(s) 0.19 -2.56 -0.06"}}, "run_times": ["a search for a fragment's poses with the learned potential PET-MAD (85 atoms): 174 s on 16 vCPUs (AMD EPYC).", "a search for a step's saddles with the learned potential PET-MAD (85 atoms): 736 s on 16 vCPUs (AMD EPYC).", "rev-vdW-DF2 search for a saddle and its ends in our DFT code, with the learned potential PET-MAD choosing the steps (85 atoms): 1,118 s on 16 vCPUs (Intel Xeon).", "rev-vdW-DF2 relaxation of a slab in our DFT code (80 atoms): 41 s on 16 vCPUs (AMD EPYC).", "rev-vdW-DF2 single point on a slab in our DFT code, with a search for lower electronic states, 3 runs (80 to 85 atoms): 29 to 655 s each on 16 vCPUs (AMD EPYC, Intel Xeon).", "r²SCAN+rVV10 single point on a slab in our DFT code, with a search for lower electronic states, 2 runs (80 to 85 atoms): 264 to 399 s each on 16 vCPUs (AMD EPYC, Intel Xeon).", "optB88-vdW single point on a slab in our DFT code, with a search for lower electronic states, 2 runs (80 to 85 atoms): 139 to 164 s each on 16 vCPUs (AMD EPYC, Intel Xeon).", "RPBE single point on a slab in our DFT code, with a search for lower electronic states, 2 runs (80 to 85 atoms): 51 to 121 s each on 16 vCPUs (AMD EPYC, Intel Xeon).", "searches for saddles and their ends with a learned potential, and not DFT (85 atoms): 20 s on one shared H100.", "rev-vdW-DF2 force constants of an adsorbate by finite differences in our DFT code (85 atoms): 1,525 s on 16 vCPUs (Intel Xeon)."]}